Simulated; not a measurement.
{"formula": "Ti2VRh5", "space_group": "Pbam", "property": "electric field gradients and quadrupole couplings", "method": {"name": "r²SCAN", "program": "dft", "known_error": "In our tests on 74 crystals, 83 quadrupole couplings of various elements lay typically 10% from the measured ones, and within 25% four times in five, though small ones can be far off."}, "notes": ["The gradients are for atoms at rest. Vzz is the tensor's principal value of largest size. A coupling is the size of eQVzz/h, for the isotope's tabulated quadrupole moment Q (Stone, IAEA, INDC(NDS)-0833, 2021). A site's number counts its element's sites in the structure's order."], "caution": "Some of these results are doubtful; see the notes after them.", "values": {"sites": {"Ti": {"Vzz_1e21_V_per_m2": -0.92, "asymmetry": 0.74, "isotope": "49Ti", "quadrupole_coupling_size_MHz": 5.49, "highest_NQR_line_MHz": 1.11}, "V": {"Vzz_1e21_V_per_m2": 2.62, "asymmetry": 0.62, "Vzz_axis": "towards a neighbouring Rh", "isotope": "51V", "quadrupole_coupling_size_MHz": 3.29, "highest_NQR_line_MHz": 0.677}, "Rh1": {"Vzz_1e21_V_per_m2": -5.44, "asymmetry": 0.01}, "Rh2": {"Vzz_1e21_V_per_m2": 1.28, "asymmetry": 0.43}, "Rh3": {"Vzz_1e21_V_per_m2": -6.29, "asymmetry": 0.03}}}, "structure": {"cell": {"a": 5.346, "b": 10.404, "c": 4.05}, "sites": [["Ti", "4g", 0.1651, 0.356, 0], ["V", "2b", 0, 0, 0.5], ["Rh", "2d", 0, 0.5, 0.5], ["Rh", "4g", 0.1858, 0.1044, 0], ["Rh", "4h", 0.0926, 0.7658, 0.5]], "relaxed_in": "r²SCAN", "starting_structure": "a calculated one from the Alexandria database"}, "ground_state": {"method": "r²SCAN", "program": "dft", "energy_above_hull_meV_per_atom": 0, "magnetic_order": "none"}, "notes_on_the_results": {"notes": ["By Löwdin's projections, V's d orbitals hold 3.75 electrons, and dxy + dx²−y² − (dxz + dyz)/2 − dz² is +0.09, with z along the axis of Vzz. These counts move charge from anions to cations, so they compare only between sites with like neighbours, and to about 0.03 electron. A positive imbalance makes Vzz more positive, but uneven p orbitals, which aren't counted, often outweigh it.", "At Ti, Rh1, Rh2 and Rh3, a coarser mesh of k-points may change the gradient by up to a quarter, or by 0.04 × 10²¹ V/m² where it is small."]}, "run_times": {"this_property": ["r²SCAN single point with electric field gradients, 2 runs (16 atoms): 22 s (384 k-points) and 38 s (768 k-points) on 16 vCPUs (Intel Xeon).", "r²SCAN single point (16 atoms, 384 k-points): 47 s on 16 vCPUs (Intel Xeon).", "Together these used 29 vCPU-minutes."]}}